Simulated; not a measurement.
{"formula": "TiAu", "space_group": "P4/nmm", "property": "relaxed structure and ground state", "method": {"name": "optB86b-vdW", "program": "VASP 6.6.1", "in_general": "The crystal is relaxed with density functional theory in VASP, a plane-wave PAW code, using optB86b-vdW, a nonlocal van der Waals functional, with spin. DFT starts from a learned potential's guess (PET-MAD or PET-OMat) where that lies near the starting structure, and from the starting structure too where the guess goes far. A few collinear magnetic orders are tried wherever a moment survives, and the relaxation keeps the starting symmetry unless such an order lowers it. All this is at 0 K, for perfectly ordered crystals, without zero-point energy, spin–orbit coupling or a Hubbard U. VASP gives the energies, forces and stresses, and our own optimiser moves the atoms and the cell, with the stress corrected for the finite cutoff."}, "values": {"volume_Å3_per_atom": 16.73, "density_g_per_cm3": 12.15, "formation_energy_eV_per_atom": -0.461, "band_gap_eV": 0.0, "magnetic_order": "none"}, "structure": {"origin_choice": 2, "cell": {"a": 3.325, "c": 6.054}, "sites": [["Ti", "2c", 0.25, 0.25, 0.1348], ["Au", "2c", 0.25, 0.25, 0.6403]], "relaxed_in": "optB86b-vdW", "starting_structure": "a calculated one from the Materials Project", "before_relaxation": {"space_group": "P4/nmm", "origin_choice": 2, "cell": {"a": 3.322, "c": 6.103}, "sites": [["Ti", "2c", 0.25, 0.25, 0.1355], ["Au", "2c", 0.25, 0.25, 0.6397]]}}, "notes_on_the_results": {"notes": ["Relaxed TiAu: space group P4/nmm, 4 atoms in the primitive cell, 16.73 Å³ per atom, 12.15 g/cm³", "Neighbours: Ti has 6 Au (4 at 2.72, 1 at 2.99 and 1 at 3.06 Å) and 8 Ti (4 at 2.86 and 4 at 3.33 Å). Au has 6 Ti (4 at 2.72, 1 at 2.99 and 1 at 3.06 Å) and 4 Au at 2.90 Å.", "Formation energy: −0.461 eV per atom, from ω-Ti (space group P6/mmm; optB86b-vdW puts this form 11 meV per atom lower than hcp Ti) and fcc Au (space group Fm-3m).", "Magnetism: no moments. No lower state came from starting with parallel spins.", "Band gap (optB86b-vdW): none, so it is a metal. The density of states at the Fermi level, averaged over about 0.1 eV, is 0.51 per eV per atom."]}, "run_times": {"this_calculation": ["VASP, optB86b-vdW single point, 3 runs (4 atoms, light settings): from 25 s (384 k-points) to 65 s (384 k-points, spin-polarised) on 16 vCPUs, summing to 1.9 min.", "The learned potential PET-OMat, finite-difference Hessian to precondition DFT's relaxation, 2 runs (4 atoms): 10 s each on 4 vCPUs (AMD EPYC).", "VASP, optB86b-vdW relaxation, 2 runs (4 atoms): 92 s (294 k-points, 4 steps) and 3.0 min (1,536 k-points, 3 steps) on 16 vCPUs.", "VASP, optB86b-vdW single point with band energies (4 atoms, 648 k-points, bands at 165 k-points): 65 s on 16 vCPUs (Intel Xeon).", "Together these used 2.0 vCPU-hours."]}}